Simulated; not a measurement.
{"formula": "CsBiO2", "space_group": "C2/c", "property": "Seebeck coefficient against doping and temperature", "of": {"carriers": "holes"}, "method": {"name": "Boltzmann equation at a constant relaxation time, on HSE06's bands with spin–orbit coupling, as our own script fitted them to its levels and r²SCAN's", "program": "The DFT code and BoltzTraP2 26.3.1", "known_error": "In our only tests with gaps over 1 eV in r²SCAN, on three oxides and TiCoSb, whose gaps reach 2.2 eV, it fell short of all 14 measured coefficients, typically by a third."}, "notes": ["BoltzTraP2 interpolated the bands from 213 k-points that symmetry leaves distinct, and misses further points near the edges by about 1 meV.", "Each mass is that of one parabolic band with as many holes and the same conductivity or Seebeck coefficient.", "The values without an axis are for grains of all orientations side by side. In so low a symmetry the axes are the conductivity's principal ones, which are found anew at each doping and temperature.", "While one sign of carrier conducts, the coefficient depends on how the relaxation time changes with energy, and not on its length. The second set of values has scattering in proportion to the density of states, which in doped crystals missed measurements by more, nearly always falling short, and sometimes had the wrong sign.", "Doping only moves the Fermi level in the static crystal's bands, which is crude at 10²¹ per cm³. Phonon drag and polarons are left out, and whether the crystal can be so doped or so heated isn't calculated."], "caution": "Some of these results are doubtful; see the notes after them.", "values": {"net_doping_per_cm3": [1e+18, 1e+19, 1e+20, 1e+21], "seebeck_coefficient_microvolt_per_K": {"300 K": [674, 476, 282, 112], "600 K": [754, 555, 358, 165], "900 K": [786, 588, 389, 191]}, "seebeck_coefficient_with_scattering_by_density_of_states_microvolt_per_K": {"300 K": [615, 418, 227, 87], "600 K": [730, 532, 337, 167], "900 K": [789, 591, 394, 207]}, "seebeck_coefficient_by_axis_microvolt_per_K": {"best conducting": {"300 K": [677, 479, 285, 118], "600 K": [762, 563, 366, 174], "900 K": [795, 596, 398, 200]}, "second": {"300 K": [664, 466, 270, 92], "600 K": [725, 526, 328, 130], "900 K": [748, 550, 351, 148]}, "third": {"300 K": [672, 474, 279, 99], "600 K": [734, 536, 337, 136], "900 K": [755, 556, 357, 153]}}, "conductivity_over_relaxation_time_1e18_per_ohm_m_s": {"300 K": [0.01, 0.1, 1.0, 9.3], "600 K": [0.0092, 0.092, 0.91, 8.7], "900 K": [0.0085, 0.085, 0.85, 8.2]}, "conductivity_over_relaxation_time_by_axis_1e18_per_ohm_m_s": {"best conducting": {"300 K": [0.022, 0.22, 2.2, 21], "600 K": [0.021, 0.21, 2.1, 21], "900 K": [0.02, 0.2, 2.0, 20]}, "second": {"300 K": [0.0056, 0.056, 0.55, 4.6], "600 K": [0.0043, 0.043, 0.42, 3.6], "900 K": [0.0034, 0.034, 0.34, 2.9]}, "third": {"300 K": [0.0025, 0.025, 0.25, 2.1], "600 K": [0.0021, 0.021, 0.21, 1.8], "900 K": [0.0017, 0.017, 0.17, 1.5]}}, "fermi_level_below_the_valence_band_top_eV": {"300 K": [-0.14, -0.08, -0.01, 0.08], "600 K": [-0.33, -0.21, -0.09, 0.05], "900 K": [-0.54, -0.36, -0.18, 0.02]}, "conductivity_mass_in_electron_masses": {"300 K": [2.8, 2.8, 2.8, 3.0], "600 K": [3.1, 3.1, 3.1, 3.2], "900 K": [3.3, 3.3, 3.3, 3.4]}, "seebeck_mass_in_electron_masses": {"300 K": [4.1, 4.1, 4.1, 4.1], "600 K": [3.8, 3.8, 3.7, 3.5], "900 K": [3.2, 3.2, 3.2, 3.0]}, "highest_power_factor_over_relaxation_time_1e10_W_per_m_K2_s": {"300 K": 12, "600 K": 24, "900 K": 30}, "doping_at_that_power_factor_per_cm3": {"300 K": 6e+20, "600 K": 9e+20, "900 K": 1e+21}, "seebeck_coefficient_at_that_power_factor_microvolt_per_K": {"300 K": 142, "600 K": 172, "900 K": 191}, "gap_of_these_bands_eV": 3.31}, "structure": {"cell": {"a": 8.308, "b": 9.403, "c": 5.976, "beta": 122.69}, "sites": [["Cs", "4e", 0, 0.1417, 0.25], ["Bi", "4e", 0, 0.5869, 0.25], ["O", "8f", 0.1752, 0.4469, 0.208]], "relaxed_in": "r²SCAN", "starting_structure": "a calculated one from the Materials Project"}, "ground_state": {"method": "r²SCAN", "program": "dft", "energy_above_hull_meV_per_atom": 0, "magnetic_order": "none"}, "notes_on_the_results": {"notes": ["The bands are r²SCAN's, corrected by a fit to HSE06's own levels at 48 k-points. Near the edges the fit misses a point that is left out of it by about 1 meV, on average.", "The bands have a gap of 3.31 eV, against a gap of 2.65 eV in r²SCAN with spin–orbit coupling.", "Within 0.3 eV of their top, the valence bands have maxima at the zone-boundary point k = (0, 1, 0) (one valley). Here k is in the reciprocal axes of the conventional cell. Valleys with a barrier of under 15 meV between them count as one.", "The highest power factor is sought among the dopings of 10¹⁷ to 10²¹ per cm³ that give the coefficient the carriers' own sign, and leave the Fermi level within 0.5 eV of the gap. At 900 K it is still rising at one of those limits.", "The remaining notes are on the crystal's structure and ground state.", "Without spin–orbit coupling, a wide gap in r²SCAN of an oxide of Bi is typically within about 10% of the measured edge of absorption."]}, "run_times": {"this_property": ["r²SCAN+SOC single point with band energies, 3 runs (8 atoms, 48 k-points): from 9 s (bands at 14 k-points) to 27 s (bands at 169 k-points) on 16 vCPUs (AMD EPYC), summing to 52 s.", "Gaussian-process model of a hybrid's correction to the bands, 3 runs: 1 s each on 4 vCPUs, summing to 3 s.", "HSE06+SOC single point with band energies, 2 runs (8 atoms, 36 k-points, light settings): 62 s (bands at 15 k-points) and 82 s (bands at 19 k-points) on 16 vCPUs (AMD EPYC).", "BoltzTraP2, band interpolation and Boltzmann transport (8 atoms, 6 bands, 213 irreducible k-points): 4 s on 4 vCPUs (AMD EPYC).", "BoltzTraP2, band interpolation and search for valleys (8 atoms, 6 bands, 213 irreducible k-points): 2 s on 4 vCPUs (AMD EPYC).", "Together these used 53 vCPU-minutes."]}}